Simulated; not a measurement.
{"formula": "KFeTiS3", "space_group": "Cmcm", "property": "magnetocrystalline anisotropy and orbital moments", "method": {"name": "r²SCAN with spin–orbit coupling, in the projected form, by second variation", "program": "dft", "known_error": "On insulators with first-row d³ or high-spin d⁵ ions in our tests, it missed the measured anisotropy by up to 0.35 meV per magnetic atom. On eight of those in the DFT code, second variation missed by up to 0.13 meV, which was half of that crystal's measured value, and gave the wrong sign for one with a tiny anisotropy. r²SCAN has no unique form for spins that can tilt. On 60 random magnets with small cells, in the DFT code but with older PAW data and coarser k-meshes, the spin–orbit part in its multicollinear form, which we trust less, differed from the projected form's by a median of 21%, and had the other sign for 6. In the projected form, second variation came within 10% of self-consistent runs for 56 of the 58 of those that had both."}, "notes": ["These values belong to the calculated collinear order, which may well not be the real one, and another order would have others.", "The anisotropy is for 0 K, and includes the dipolar energy. We haven't tested the orbital moments against measurements.", "An element's sites are numbered as they come in the structure.", "The remaining notes are on the crystal's structure and ground state.", "r²SCAN's large moments can open a gap in a chalcogenide or pnictide of Fe, Co or Ni that is really a metal, as FeSe is, though a real gap may also be over twice as wide.", "r²SCAN can choose the wrong magnetic order, or give one to a crystal that really has none.", "r²SCAN puts the magnetic metals Cr, Fe and Co too low in energy beside many of their compounds, so this crystal's energy above the hull may be too high."], "structure": {"cell": {"a": 3.615, "b": 14.346, "c": 9.49}, "sites": [["K", "4c", 0, 0.2533, 0.25], ["Fe", "4c", 0, 0.5284, 0.25], ["Ti", "4a", 0, 0, 0], ["S", "4c", 0, 0.9335, 0.25], ["S", "8f", 0, 0.3847, 0.5532]], "relaxed_in": "r²SCAN", "starting_structure": "a calculated one from the Alexandria database"}, "values": {"anisotropy_constant_MJ_per_m3": 0.11, "anisotropy_energy_meV_per_magnetic_atom": 0.088, "easy_axis": "a", "hard_axis": "b", "direction_is_clear_of_the_known_error": false, "orbital_moments_μB": {"spins along a": {"Fe": 0.056}, "spins along c": {"Fe": 0.053}}}, "ground_state": {"method": "r²SCAN", "program": "dft", "energy_above_hull_meV_per_atom": 3, "magnetic_order": "antiferromagnetic"}, "notes_on_the_results": {"notes": ["In the calculated order, spins are opposed in all of the Fe–Fe pairs at 3.62 Å and in all at 4.81 Å. The real crystal's pattern can be another.", "Spin–orbit coupling is added to the collinear state by second variation. In r²SCAN the spin moments within atomic spheres are Fe ±3.03, S2 ±0.07 μB. Without spin–orbit coupling, and on a rough k-mesh, the gap is about 0.2 eV.", "The easiest direction comes out as a. Spins along c cost 0.088 meV per magnetic atom more, and along b, the hardest, 0.111. The barrier between the first two is K = 0.115 MJ/m³, to within about 0.005 from the k-points and their smearing. In our tests on insulators semilocal functionals have missed by as much as this K, so which direction is easiest is in some doubt. The order has less symmetry than the crystal, and this is for the domain whose spins are reversed by the shortest step along [1 −1 0] and kept by that along [110].", "In meV per magnetic atom, the energy along c less that along a is made of +0.112 from spin–orbit coupling in second variation and −0.024 from the dipolar fields between the atoms (without a sample's shape). Half the change in each element's spin–orbit energy is K +0.001, Fe +0.069, Ti +0.020, S +0.021. That splits what two elements cause together equally between them, and would add up to the first part if second order were exact.", "Orbital moments are means over a site's atoms, projected on orthogonalised (Löwdin) atomic orbitals, in second variation, and positive where parallel to the atom's spin.", "The dipolar part is summed over the spin density of the run without spin–orbit coupling. It leaves out each atom's field on itself, taking an atom to be all the points that lie nearest to it. With touching spheres as the atoms, it would be −0.022 meV per magnetic atom, in place of −0.024.", "In its projected form, r²SCAN sees the spin density only along the direction that is being tested, so a tilt of the spins away from that direction has no exchange field.", "The finest k-mesh has 360 points, with a smearing of 0.05 eV. The directions are compared by their free energies at that smearing. The PAW data and the cutoff, of 561 eV, are the defaults of the DFT code."]}, "run_times": {"this_property": ["r²SCAN single point (24 atoms, 45 k-points, spin-polarised): 18 s on 8 vCPUs (Intel Xeon).", "NumPy and SciPy, dipolar sum over the spin density: 10 s on 8 vCPUs (Intel Xeon).", "r²SCAN single point with force-theorem magnetic anisotropy, continued from the converged state (24 atoms, 45 k-points, 360-point k-mesh for the non-self-consistent bands, spin-polarised): 4.3 min on 8 vCPUs (Intel Xeon).", "Together these used 38 vCPU-minutes."]}}